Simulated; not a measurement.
{"material": "amorphous Si₆₇Ba₃₃ oxide", "family": "optical oxide films and glasses", "design": {"base": "Si", "second": "Ba", "second_percent": 33, "third": null, "third_percent": 0, "fourth": null, "fourth_percent": 0}, "nominal_atomic_percent": {"Ba": 12.36, "O": 62.55, "Si": 25.09}, "method": "One cell of this glass, which learned potentials quenched from the melt and DFT then relaxed. One cell's values scatter about the glass's. Springs kept the hot anions from pairing. So fast a quench leaves more disorder than a real glass has, and the composition may really crystallise or unmix. VASP then calculated the cells in r²SCAN+rVV10 at one k-point, without spin. A cell counts as relaxed if no force is over 0.15 eV/Å. A learned potential proposes how the ions follow a strain or a field, and directions in which it slides are pinned. That can leave one cell's modulus a fifth too high. The moduli are Voigt's averages, an upper bound. Neighbours are counted within 1.32 times the cation's usual distance to its three nearest anions, and their means are over the cations. The mean bond length averages each kind of bond's median. The formation energy is from the elements' crystals and molecules, whose runs had their own cutoff and k-meshes, with no correction. The electrons' responses are plain r²SCAN's. The spectrum is of independent electrons on a finer mesh, with the empty bands raised by HSE06's shift. Tauc's line is fitted where α is 30,000 to 200,000 per cm, and no gap is given where it ends well below the cells' lowest transitions. The index is at 633 nm, from ε∞ in a finite field, with that spectrum's dispersion.", "check_against_measurements": {"summary": "Against measurements on dense films and bulk glasses of oxides and oxynitrides, this method's mean error, and its root-mean-square error in a change, were: density 1% low and 5% (45 cases); Young's modulus 18% low and 21% (29 cases); index 1% high and 3% (34 cases); dielectric constant κ 3% low and 37% (76 cases); Tauc gap 13% low and 23% (31 cases, and 1 with no value). Over amorphous materials of all sorts, they were 1% high and 2% for 50 bond lengths, and 1% high and 13% for 53 coordination numbers. No formation energy or thermal conductivity was compared.", "properties": {"density": {"bar": "met", "least_change_taken_as_resolved": "12%"}, "Young's modulus": {"bar": "missed, with an error in a change of 21% (23% among films), against a bar of 11% and 64% for predicting no change", "least_change_taken_as_resolved": "26%"}, "refractive index": {"bar": "missed, with an error in a change of 4.1% among films, against a bar of 3.5% and 19% for predicting no change", "least_change_taken_as_resolved": "7%"}, "dielectric constant κ": {"bar": "missed, with an error in a change of 37% (45% among films), against a bar of 15% and 90% for predicting no change", "least_change_taken_as_resolved": "57%"}, "Tauc gap": {"bar": "missed, with an error in a change of 23%, against a bar of 9% and 39% for predicting no change", "least_change_taken_as_resolved": "26%"}, "mean bond length": {"bar": "missed, with an error in a change of 2.7% among films, against a bar of 2% and 22% for predicting no change", "least_change_taken_as_resolved": "4%"}, "mean coordination number": {"bar": "missed, with an error in a change of 13% (15% among films), against a bar of 10% and 69% for predicting no change", "least_change_taken_as_resolved": "17%"}}}, "atoms_in_the_cell": {"Ba": 13, "O": 63, "Si": 25}, "density_g_per_cm3": 3.779, "youngs_modulus_gpa": 58.648, "mean_coordination": 5.447, "mean_bond_length_angstrom": 2.26, "formation_energy_ev_per_atom": -3.14, "bulk_modulus_gpa": 40.787, "shear_modulus_gpa": 23.267, "failures": [], "structure_from_the_learned_potential": {"cubic_cell_side_angstrom": 11.586, "positions_angstrom": {"Ba": [[0.393, 9.522, 1.725], [2.042, 4.885, 10.682], [3.514, 3.182, 7.694], [0.401, 7.436, 8.265], [4.023, 8.163, 1.074], [9.451, 4.435, 9.838], [1.407, 1.688, 0.955], [9.3, 8.6, 5.365], [7.632, 0.259, 3.153], [5.551, 3.753, 1.324], [3.322, 5.967, 4.687], [8.414, 0.475, 10.956], [9.609, 1.326, 6.75]], "O": [[11.161, 6.32, 10.698], [8.542, 10.166, 1.341], [2.093, 8.224, 3.853], [2.047, 9.142, 6.39], [7.762, 7.964, 2.586], [2.842, 7.349, 10.151], [10.425, 9.796, 9.55], [3.742, 1.176, 2.844], [11.565, 11.269, 11.415], [5.682, 6.295, 2.039], [0.131, 7.583, 5.679], [9.592, 7.803, 0.695], [2.693, 0.517, 7.233], [1.949, 1.372, 9.386], [9.038, 2.481, 0.924], [10.508, 3.478, 2.978], [7.192, 6.149, 4.316], [6.689, 4.636, 10.908], [5.29, 8.315, 9.844], [9.684, 5.115, 0.942], [0.494, 2.695, 7.658], [5.959, 1.13, 0.037], [2.996, 2.046, 5.241], [7.818, 9.35, 9.45], [7.05, 8.285, 0.094], [5.057, 4.25, 5.924], [3.689, 3.767, 3.284], [0.978, 4.261, 1.217], [1.794, 4.917, 6.955], [10.865, 5.053, 7.841], [7.096, 9.955, 4.791], [6.767, 4.316, 8.346], [0.099, 9.867, 4.525], [4.675, 9.463, 5.922], [5.601, 2.213, 4.375], [0.362, 0.293, 2.839], [4.987, 10.514, 3.437], [8.221, 2.16, 8.922], [0.12, 3.039, 10.279], [9.03, 10.596, 7.415], [9.681, 5.424, 4.409], [2.843, 10.457, 1.872], [3.941, 0.212, 9.997], [7.254, 6.709, 9.432], [4.758, 5.779, 9.275], [0.623, 0.669, 5.525], [8.036, 4.19, 2.696], [1.398, 10.51, 9.245], [2.653, 6.194, 1.831], [3.632, 10.118, 8.289], [2.767, 11.138, 4.603], [11.339, 3.743, 5.527], [3.837, 7.642, 7.631], [11.019, 0.73, 9.046], [0.071, 6.734, 1.712], [6.543, 2.195, 6.852], [0.796, 5.252, 3.677], [9.511, 8.019, 7.838], [5.446, 8.007, 3.939], [9.815, 0.111, 4.487], [7.693, 3.713, 5.194], [5.506, 2.124, 9.207], [3.802, 2.695, 11.132]], "Si": [[0.49, 2.006, 9.142], [2.245, 0.638, 5.692], [9.187, 9.433, 8.479], [6.33, 5.34, 9.557], [1.216, 5.568, 2.095], [8.255, 8.614, 1.165], [6.511, 7.056, 3.128], [3.498, 11.148, 3.132], [3.972, 2.379, 3.945], [3.542, 9.16, 7.027], [0.34, 4.234, 7.005], [4.772, 1.498, 10.605], [6.899, 8.173, 10.058], [6.808, 2.663, 8.416], [11.541, 10.947, 9.864], [2.753, 11.446, 8.86], [1.145, 8.644, 5.054], [11.396, 11.493, 4.271], [5.596, 9.51, 4.604], [8.166, 4.879, 4.168], [11.029, 4.495, 4.148], [4.122, 7.33, 9.216], [9.378, 3.742, 1.799], [10.538, 6.47, 0.56], [6.178, 3.196, 5.6]]}}, "structure_relaxed_by_dft": {"cubic_cell_side_angstrom": 11.538, "positions_angstrom": {"Ba": [[0.393, 9.484, 1.72], [2.076, 4.851, 10.649], [3.501, 3.167, 7.687], [0.397, 7.388, 8.224], [4.015, 8.159, 1.08], [9.402, 4.411, 9.806], [1.417, 1.679, 0.949], [9.244, 8.537, 5.323], [7.577, 0.302, 3.088], [5.552, 3.713, 1.351], [3.314, 5.966, 4.687], [8.422, 0.45, 10.905], [9.576, 1.339, 6.711]], "O": [[11.138, 6.282, 10.641], [8.508, 10.129, 1.345], [2.088, 8.221, 3.797], [2.034, 9.112, 6.345], [7.759, 7.906, 2.582], [2.799, 7.317, 10.083], [10.377, 9.736, 9.516], [3.714, 1.2, 2.823], [11.497, 11.229, 11.378], [5.663, 6.247, 2.038], [0.145, 7.516, 5.623], [9.565, 7.784, 0.666], [2.683, 0.504, 7.211], [1.942, 1.353, 9.364], [8.971, 2.47, 0.925], [10.479, 3.469, 2.958], [7.163, 6.129, 4.332], [6.644, 4.613, 10.871], [5.253, 8.278, 9.797], [9.634, 5.105, 0.939], [0.508, 2.679, 7.631], [5.943, 1.1, 0.092], [2.972, 2.055, 5.231], [7.777, 9.323, 9.409], [7.01, 8.244, 0.102], [5.026, 4.24, 5.909], [3.652, 3.791, 3.272], [0.973, 4.245, 1.207], [1.786, 4.914, 6.975], [10.769, 5.014, 7.776], [7.08, 9.951, 4.752], [6.742, 4.283, 8.308], [0.072, 9.824, 4.508], [4.663, 9.454, 5.89], [5.574, 2.222, 4.345], [0.365, 0.302, 2.83], [4.961, 10.481, 3.392], [8.205, 2.135, 8.885], [0.109, 3.023, 10.249], [9.008, 10.557, 7.372], [9.662, 5.407, 4.41], [2.815, 10.448, 1.83], [3.933, 0.198, 9.974], [7.224, 6.681, 9.387], [4.726, 5.747, 9.222], [0.601, 0.664, 5.515], [8.006, 4.176, 2.711], [1.395, 10.443, 9.222], [2.665, 6.176, 1.786], [3.622, 10.059, 8.261], [2.748, 11.102, 4.574], [11.332, 3.703, 5.492], [3.826, 7.597, 7.566], [10.972, 0.712, 9.0], [0.075, 6.713, 1.712], [6.483, 2.159, 6.834], [0.823, 5.243, 3.663], [9.459, 7.969, 7.795], [5.431, 7.988, 3.914], [9.746, 0.128, 4.453], [7.674, 3.696, 5.215], [5.493, 2.101, 9.205], [3.789, 2.677, 11.118]], "Si": [[0.485, 1.99, 9.113], [2.224, 0.64, 5.673], [9.144, 9.388, 8.434], [6.298, 5.313, 9.512], [1.232, 5.553, 2.078], [8.227, 8.576, 1.16], [6.492, 7.018, 3.122], [3.473, 11.124, 3.101], [3.938, 2.399, 3.931], [3.528, 9.124, 6.983], [0.335, 4.212, 6.978], [4.763, 1.475, 10.601], [6.863, 8.142, 10.016], [6.781, 2.63, 8.394], [11.488, 10.886, 9.829], [2.748, 11.387, 8.838], [1.135, 8.608, 5.01], [11.326, 11.453, 4.251], [5.582, 9.496, 4.569], [8.145, 4.861, 4.186], [11.01, 4.481, 4.129], [4.089, 7.297, 9.16], [9.336, 3.732, 1.795], [10.506, 6.448, 0.547], [6.149, 3.18, 5.59]]}}, "run_times": ["melt and quench on the learned potential PET-MAD-S 1.6 (with VASP's single points, to correct its pressure), 5 runs (99 to 101 atoms): 7,138 to 9,799 s each on 4 vCPUs (AMD EPYC).", "r²SCAN+rVV10 relaxation in VASP, 6 runs (99 to 101 atoms): 345 to 860 s each on 16 vCPUs (AMD EPYC, Intel Xeon).", "r²SCAN response to a field in VASP, 4 runs (99 to 101 atoms): 882 to 2,048 s each on 16 vCPUs (AMD EPYC, Intel Xeon).", "r²SCAN+rVV10 force constants in VASP, 4 runs (99 to 101 atoms): 624 to 961 s each on 16 vCPUs (AMD EPYC, Intel Xeon).", "r²SCAN+rVV10 elastic constants in VASP, 6 runs (99 to 101 atoms): 666 to 1,556 s each on 16 vCPUs (AMD EPYC, Intel Xeon).", "HSE06 levels in VASP, 4 runs (99 to 101 atoms): 174 to 267 s each on 16 vCPUs (AMD EPYC, Intel Xeon).", "r²SCAN optical spectrum in VASP, 4 runs (99 to 101 atoms): 443 to 633 s each on 16 vCPUs (AMD EPYC, Intel Xeon).", "melt and quench on the learned potential PET-MAD-S 1.6 (101 atoms): 3,402 s on 4 vCPUs (Intel Xeon)."]}